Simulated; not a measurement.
{"formula": "BaAuSn2", "space_group": "C2/c", "property": "Mössbauer parameters", "of": {"nucleus": "197Au"}, "method": {"name": "r²SCAN", "program": "dft", "known_error": "Those of linear gold(I) were 11 to 38% too small, and those of square-planar gold(III) up to 1.9 mm/s off, most of all where the measured one is near zero."}, "notes": ["Spin–orbit coupling is left out, which can move the gradients at and beside Au and Sn. In our tests it moved some heavy elements' by next to nothing, and Bi's in Bi₂Se₃ by over half.", "The line was fitted to shifts from −1.47 to +2.45 mm/s, so one outside that range may be further off."], "values": {"sites": {"Au": {"isomer_shift_mm_per_s": null, "quadrupole_splitting_mm_per_s": 1.2, "Vzz_1e21_V_per_m2": 10.8, "asymmetry": 0.54, "Vzz_axis": "at 56° to its shortest bond (to Sn)"}}}, "structure": {"cell": {"a": 6.712, "b": 11.867, "c": 6.494, "beta": 114.47}, "sites": [["Ba", "4e", 0, 0.1159, 0.25], ["Au", "4e", 0, 0.7868, 0.25], ["Sn", "8f", 0.0923, 0.3851, 0.0748]], "relaxed_in": "r²SCAN", "starting_structure": "a calculated one from the Alexandria database"}, "ground_state": {"method": "r²SCAN", "program": "dft", "energy_above_hull_meV_per_atom": 49, "magnetic_order": "none"}, "notes_on_the_results": {"notes": ["The parameters are for atoms at rest. Velocities are for the γ ray of 77.3 keV. The splitting has the sign of eQVzz, for the ground level's tabulated quadrupole moment Q of +547 mb (Stone, IAEA, INDC(NDS)-0833, 2021).", "At Au the isomer shift comes out as +3.39 mm/s.", "By Löwdin's projections in the DFT code, Au's d orbitals hold 9.64 electrons, and dxy + dx²−y² − (dxz + dyz)/2 − dz² is −0.01, with z along the axis of Vzz. These counts move charge from anions to cations, so they compare only between sites with like neighbours, and to about 0.03 electron. A positive imbalance makes Vzz more positive, but uneven p orbitals, which aren't counted, often outweigh it.", "The isomer shift is against a source in Pt, from the density at the nucleus by a straight line that is fitted to the measured shifts of 12 sites. It misses those by nearly a fifth of their range, so the shift isn't given as a value.", "The remaining notes are on the crystal's structure and ground state.", "The crystal lies 49 meV per atom above another structure of this formula, one built by analogy with a form of BaCuSn₂, in space group Cmcm."]}, "run_times": {"this_property": ["r²SCAN single point with electric field gradients (8 atoms, 1,872 k-points): 52 s on 16 vCPUs (Intel Xeon).", "r²SCAN single point with electric field gradients on a coarser k-mesh as a check (8 atoms, 864 k-points): 1.9 min on 4 vCPUs (Intel Xeon).", "r²SCAN single point (8 atoms, 420 k-points): 8 s on 16 vCPUs (AMD EPYC).", "Together these used 24 vCPU-minutes."]}}